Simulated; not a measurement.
{"formula": "Ag8SiSe6", "space_group": "Pmn2_1", "property": "effective masses", "method": {"name": "r²SCAN without spin–orbit coupling or phonons, as the bare bands' conductivity masses, averaged over each edge's carriers at 300 K", "program": "The DFT code and BoltzTraP2 26.3.1"}, "notes": ["A carrier's mass is the harmonic mean over directions.", "The distance to the next band is the least at one k-point, among the states within 0.1 eV of the edge.", "Coordinates of k are in the reciprocal axes of the conventional cell.", "The remaining notes are on the crystal's structure and ground state.", "r²SCAN puts Cu's and Ag's filled d levels too high, so such a compound's gap is typically 0.6 to 1.1 eV too narrow, and can close."], "caution": "Some of these results are doubtful; see the notes after them.", "structure": {"cell": {"a": 7.924, "b": 7.727, "c": 10.828}, "sites": [["Ag", "2a", 0, 0.1207, 0], ["Ag", "2a", 0, 0.2225, 0.4354], ["Ag", "4b", 0.1963, 0.038, 0.2252], ["Ag", "4b", 0.1987, 0.6489, 0.1122], ["Ag", "4b", 0.2089, 0.6039, 0.8211], ["Si", "2a", 0, 0.7505, 0.4758], ["Se", "2a", 0, 0.3189, 0.2002], ["Se", "2a", 0, 0.5115, 0.6021], ["Se", "2a", 0, 0.7884, 0.953], ["Se", "2a", 0, 0.9841, 0.6038], ["Se", "4b", 0.2399, 0.7505, 0.3586]], "relaxed_in": "r²SCAN", "starting_structure": "a calculated one from the Alexandria database"}, "values": {"electron_mass_mₑ": 0.11, "electron_masses_by_direction_mₑ": {"along b": 0.11, "along c": 0.11, "along a": 0.12}, "electron_density_of_states_mass_mₑ": 0.1, "effective_density_of_conduction_states_at_300_K_per_cm3": 8.5e+17, "conduction_bottom_at": "Γ", "distance_to_the_next_conduction_band_eV": 1.38, "hole_mass_mₑ": 1.5, "hole_masses_by_direction_mₑ": {"along b": 1.2, "along c": 1.5, "along a": 2.2}, "hole_density_of_states_mass_mₑ": 2.9, "effective_density_of_valence_states_at_300_K_per_cm3": 1.2e+20, "valence_top_at": "near k = (0.15, 0.1, 0.02)", "distance_to_the_next_valence_band_eV": 0.02}, "ground_state": {"method": "r²SCAN", "program": "dft", "energy_above_hull_meV_per_atom": 0, "magnetic_order": "none"}, "notes_on_the_results": {"notes": ["The gap of these bands, 0.50 eV, is well under HSE06's with spin–orbit coupling, 0.93, so a light band's mass is probably too light."], "on_the_method": {"known_error": "These bands' gap is far from HSE06's, which our tests don't cover, and a light band's mass can then be off by a factor of two or more."}}, "run_times": {"this_property": ["r²SCAN single point with band energies, 6 runs (30 atoms, 36 k-points): from 76 s (bands at 24 k-points) to 8.1 min (bands at 320 k-points) on 16 vCPUs, summing to 21 min.", "r²SCAN single point with band energies (30 atoms, 36 k-points, bands at 1 k-point): 64 s on 4 vCPUs (Intel Xeon).", "BoltzTraP2, band interpolation and Boltzmann transport (30 atoms, 7 bands, 484 irreducible k-points): 11 s on 4 vCPUs (AMD EPYC).", "Together these used 5.6 vCPU-hours."]}}